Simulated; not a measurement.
{"formula": "Ba4GaO", "space_group": "Pmn2_1", "property": "plasma frequency and Fermi velocity", "method": {"name": "r²SCAN", "program": "The DFT code and BoltzTraP2 26.3.1", "known_error": "In our tests on 28 metals, its plasma frequencies missed the measured ones by 13% in the median and were mostly too high, most of all in the magnets Fe and FeSn, at 1.7 and 2.6 times the measured."}, "notes": ["BoltzTraP2 interpolated the bands from 540 irreducible k-points. The sums over the Fermi surface are at 300 K, without spin–orbit coupling. The plasma frequency is Drude's, unscreened. All electrons are taken to have one mean free path λ, which isn't calculated. Correlations that make electrons heavier are left out.", "These are the figures of the magnetic order that is given, and can change much with that order.", "The remaining notes are on the crystal's structure and ground state.", "r²SCAN can give a metal moments that are too large, or that the real one lacks, and can choose the wrong order."], "caution": "The crystal's structure or ground state is in some doubt; see the notes after the results.", "structure": {"cell": {"a": 10.874, "b": 7.765, "c": 5.75}, "sites": [["Ba", "2a", 0, 0.1125, 0], ["Ba", "2a", 0, 0.7907, 0.4953], ["Ba", "4b", 0.1851, 0.3136, 0.4969], ["Ga", "2a", 0, 0.5296, 0.9952], ["O", "2a", 0, 0.114, 0.4832]], "relaxed_in": "r²SCAN", "starting_structure": "a calculated one from the Alexandria database"}, "values": {"plasma_frequency_eV": 1.56, "rms_fermi_velocity_1e5_m_per_s": 2.56, "resistivity_times_mean_free_path_1e-16_ohm_m2": 58.4, "lowest_plasma_frequency_eV": 1.27, "highest_plasma_frequency_eV": 1.71, "resistivity_times_mean_free_path_along_best_axis_1e-16_ohm_m2": 47.0, "resistivity_times_mean_free_path_along_worst_axis_1e-16_ohm_m2": 83.9, "spin_polarisation_of_current_percent": -3}, "ground_state": {"method": "r²SCAN", "program": "dft", "energy_above_hull_meV_per_atom": 39, "magnetic_order": "ferromagnetic", "kind_of_order_is_decided_in_this_method": false}, "notes_on_the_results": {"notes": ["The plasma frequency is 1.71 eV along c, 1.66 along b and 1.27 along a, with a root mean square of 1.56.", "The resistivity times λ is 47.0 × 10⁻¹⁶ Ω m² along c, 55.1 along b and 83.9 along a, with a harmonic mean of 58.4.", "The mean plasma frequency is 1.09 eV for the majority spin and 1.12 eV for the minority spin, which add in squares. In these sums the two spins have 0.47 and 0.11 states per eV and atom, with root-mean-square velocities of 1.99 and 4.18 × 10⁵ m/s. With one relaxation time, the current's spin polarisation is 3%, in favour of the minority spin.", "The remaining notes are on the crystal's structure and ground state.", "The magnetic order is undecided, since the lowest states are too close to rank with confidence."]}, "run_times": {"this_property": ["r²SCAN single point with band energies, 7 runs (12 atoms, 224 k-points, spin-polarised): from 51 s (bands at 36 k-points) to 2.5 min (bands at 320 k-points) on 16 vCPUs (AMD EPYC), summing to 12 min.", "BoltzTraP2, band interpolation and Boltzmann transport, 4 runs (12 atoms): from 4 s (17 bands, 36 irreducible k-points) to 6 s (17 bands, 540 irreducible k-points) on 4 vCPUs (AMD EPYC), summing to 19 s.", "Together these used 3.4 vCPU-hours."]}}